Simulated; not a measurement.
{"formula": "Nb2RuPdSn2", "space_group": "I-42d", "property": "piezoelectric response", "method": {"name": "r²SCAN, from the Berry phases and stresses of strained cells, the Born charges and the vibrations at Γ, at 0 K", "program": "dft", "known_error": "In our tests of r²SCAN on three crystals like wurtzite, d₃₃ was 2 to 20% from the measured one, and a soft crystal's coefficients, or those whose electrons' and atoms' parts largely cancel, can be much further off."}, "notes": ["The coefficients are the independent ones of one domain, in Voigt's notation, with x along a and y in the plane of a and b. e is for a held strain, and d for a free crystal. Both change sign in the inverted crystal.", "The values leave out spin–orbit coupling.", "The remaining notes are on the crystal's structure and ground state.", "In an intermetallic compound, boride, carbide or silicide of a transition metal, the gap in r²SCAN can be too wide as well as too narrow."], "structure": {"cell": {"a": 6.203, "c": 12.373}, "sites": [["Nb", "8d", 0.2377, 0.25, 0.125], ["Ru", "4a", 0, 0, 0], ["Pd", "4b", 0, 0, 0.5], ["Sn", "8d", 0.7477, 0.25, 0.125]], "relaxed_in": "r²SCAN", "starting_structure": "a calculated one from the Open Quantum Materials Database"}, "values": {"largest_longitudinal_e_C_per_m2": 1.12, "largest_longitudinal_d_pC_per_N": 8.2, "largest_shear_d_pC_per_N": 15.5, "size_of_hydrostatic_d_pC_per_N": 0.0, "largest_longitudinal_g_mV_m_per_N": 25.3, "largest_thickness_coupling_k2_percent": 1.6, "largest_shear_thickness_coupling_k2_percent": 4.4, "largest_clamped_film_e31f_C_per_m2": 1.19, "largest_harvesting_figure_GPa": 4.4, "e_C_per_m2": {"e14": 0.94, "e36": 1.04}, "d_pC_per_N": {"d14": 13.5, "d36": 15.5}, "elastic_constants_GPa": {"C11": 240, "C12": 121, "C13": 121, "C33": 244, "C44": 69.3, "C66": 67.1}}, "ground_state": {"method": "r²SCAN", "program": "dft", "energy_above_hull_meV_per_atom": 2, "magnetic_order": "none"}, "notes_on_the_results": {"notes": ["The longitudinal e is largest in size along (x, y, z) = (0.58, 0.58, 0.58), at +1.12 C/m². Of that, +0.47 comes from the electrons with the atoms held, and +0.65 from the atoms' shifts, to which the vibration at 216 cm⁻¹ (52% Ru, 19% Nb, 15% Pd and 14% Sn, by kinetic energy) gives +0.34.", "A plate's most nearly longitudinal thickness vibration has a coupling k² of up to 1.6%, with the plate's normal along (x, y, z) = (0.58, 0.58, 0.57). Along it, the static permittivity with the cell held is 35.0, and the stiffness against stretching is 253 GPa. A shear thickness vibration's k² is up to 4.4%, with the normal along (x, y, z) = (0.71, 0.00, 0.70). Its motion is along (x, y, z) = (0.00, 1.00, 0.00), with an e of 0.99 C/m² in size and a stiffness at zero field of 68.2 GPa. The static permittivity along that normal is 35.2.", "In a film that its substrate holds in the plane, the transverse coefficient e₃₁,f, which is the charge on its faces for a stretch in the plane, is up to 1.19 C/m² in size, with the film's normal along (x, y, z) = (0.48, 0.48, 0.74). With that normal, e₃₁,f is −1.19 C/m² for a stretch along (x, y, z) = (0.71, −0.71, 0.00), against −0.64 for one across that. Of the −1.19, −0.47 comes from the electrons with the atoms held, and −0.72 from the atoms' shifts, to which the vibration at 216 cm⁻¹ (52% Ru, 19% Nb, 15% Pd and 14% Sn, by kinetic energy) gives −0.76. The harvesting figure e₃₁,f²/ε is up to 4.4 GPa, with the normal along (x, y, z) = (0.48, 0.48, 0.73), where the film's relative permittivity is 36.0.", "In size, the largest longitudinal d is 8.2 pC/N, along (x, y, z) = (0.58, 0.58, 0.58). The largest voltage coefficient g of a plate with electrodes on its faces, which is d over the free crystal's permittivity, both along its normal, is 25.3 mV m/N, along (x, y, z) = (0.58, 0.58, 0.57). The largest shear coefficient of any cut is 15.5 pC/N in size, with the field along c, and the shear in the plane normal to the field. The crystal isn't polar, so an equal pressure on all sides gives no polarisation."]}, "run_times": {"this_property": ["r²SCAN DFPT Γ-point phonons, permittivity and Born charges with their ground state (12 atoms, 5×5×5 k-mesh, 7×7×7 k-mesh for the density and further k-points of its own for the field's response): 2.4 min on 16 vCPUs (Intel Xeon).", "r²SCAN single point with Berry-phase polarisation (12 atoms, 8×8×8 k-mesh): 44 s on 4 vCPUs (Intel Xeon).", "r²SCAN single point with Berry-phase polarisation, 4 runs (12 atoms, 8×8×8 k-mesh): 27 to 44 s each on 16 vCPUs (Intel Xeon), summing to 2.3 min.", "Together these used 79 vCPU-minutes."]}}